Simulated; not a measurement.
{"what": "the Al 2p and O 1s XPS lines at a defect", "defect": "a vacancy of O", "place": "1.0 Å into the amorphous Al₂O₃ from interface 2, β-Ga₂O₃(-201) over amorphous Al₂O₃", "stack": "amorphous Al₂O₃ on β-Ga₂O₃(-201)", "series": ["XPS lines: the O vacancy in a stack of amorphous Al₂O₃ on β-Ga₂O₃(-201), by its depth at interface 2, β-Ga₂O₃(-201) over amorphous Al₂O₃"], "model": "The clean cell has 270 atoms and is 10.6 × 10.6 Å in the plane. It repeats 14 Å of β-Ga₂O₃ and 11 Å of amorphous Al₂O₃, with no vacuum. The periodic stack has 14 Å of β-Ga₂O₃(-201), at its own lattice, and 11 Å of amorphous Al₂O₃, with two abrupt interfaces and no hydrogen. The glass was melted and quenched between the crystal's faces, with springs to keep the crystal whole, on the learned potential NEP89, and then annealed on the learned potential PET-MAD, while a restraint kept the layers from polarising along the normal. This one was chosen from 8 that r²SCAN relaxed, by their energies, gaps, built-in fields and odd coordinations. r²SCAN aged it by keeping whichever of 350 local disturbances lowered it, and relaxed its atoms and its period. It keeps a mean in-plane tension of 4 GPa, the interfaces' own included. It is one model of many possible local structures. The Al₂O₃ has partly ordered, following the crystal, with its O in five planes, so it is no true glass, though its band edges are taken as the glass's.", "method": "XPS binding energies by ΔSCF in VASP 6.6.1, with plane waves to 420 eV and PAW potentials, in the screened hybrid HSE06, the meta-GGA r²SCAN and the GGA PBEsol, each self-consistent. A binding energy is the total energy with one core electron taken from one atom, less the ground state's, with the atoms held. The valence electrons relax about the hole. The hole is spherical and has no spin, and the other core electrons are frozen, so there are no multiplets, spin–orbit splittings, satellites or widths. The structures were relaxed beforehand in our DFT code's HSE06. The runs have the one k-point (¼, ¼, ¼). The electron leaves the cell, and the hole's periodic images are removed by this study's own solution of Komsa and Pasquarello's model, with the layers' calculated optical permittivities. That leaves a lone hole at its nearest interface, with the thick layer on each side going on for ever, and with any layer of under 8.5 Å between them as it is. No layer has free carriers. The defect has the lowest form that a search found near its site, from starts that were built by rule or proposed by learned potentials. It's named as it was built, and its bonds show what it became. Only a few of the added and near atoms have a hole. Most near ones were picked for a bond to an added atom or for the largest change of their potential in our DFT code, so they aren't typical. Each charge has the spin that a search for lower electronic states found in our DFT code, and keeps it with the hole. Of the charges that stayed at the defect, those given are up to three that HSE06 has lowest as the Fermi level crosses the upper half of the gap of β-Ga₂O₃, with the one at its top, and the neutral one of a bare O vacancy. None under −4 was tried, and those over +4 only for some impurities and added protons. The defect's own images are removed by that model too, with static permittivities, and its cell is lined up with the clean stack at the far atoms. The PAW files are Al_GW, Ga_d and O. VASP's warning from BRMIX comes once, as a charged cell's run starts from neutral atoms' densities, and is harmless there. Where mixing didn't settle, a run went on by direct minimisation, and any error from FEXCP is that first try's.", "known_errors": "Against measurements, this study's HSE06 values (r²SCAN's at metals) were off on average by 0.32 eV (28.4%) in 55 shifts of atoms at interfaces or defects (with the right sign in 50 of the 51 of 0.3 eV or more), 0.33 eV (12.1%) in 16 shifts between layers (with the right sign in 16 of the 16 of 0.3 eV or more) and 0.42 eV (42% of a typical shift of 1 eV) in 38 lines counted from another element's or from a metal's Fermi level. Our marks are 25% with nine right signs in ten for each of the first two groups, and 0.5 eV for the third. By those, the first misses. Without GeO₂'s values, whose miss led us to change Ge's PAW file, the first group was 0.29 eV (26.6%) off, and the first misses. 49 more measured values have no calculated one. A measured peak's assignment to a bonding is itself often inferred, and some were measured on another shell, as Ga's and Ge's 3d. Of the shifts in the first two groups, O's 12 were 0.50 eV (32.1%) off. As a test of the frozen core, HSE06's shifts between gas molecules were set against all-electron ΔSCF in PySCF: Al 2p was, on average over 2 shifts, 0.15 eV (12%) off; O 1s was, on average over 15 shifts, 0.02 eV (1%) off. In r²SCAN, a cell of twice the area moved six shifts in three clean stacks by up to 0.04 eV (4% of a shift of 1 eV), and a 4 × 4 mesh of k-points by up to 0.01. A shift between two layers includes this model's interface dipole. Its error can only be judged from the band offsets, which have the functional's own error too. In our DFT code's HSE06 its barrier for holes from β-Ga₂O₃ into amorphous Al₂O₃, as a mean over its interfaces, is 0.77 eV (14% of the latter layer's calculated gap) under the median of 3 laboratories' measurements, which span 0.8 eV. Over this study's defects the size checks average 0.02, 0.03 and 0.07 eV at charges 0, ±1 and ±2 (about 9, 3 and 6% of the initial-state changes), though far-reaching forms have none. At ±3 and ±4, where few have one, the correction for the defect's images averages 0.4 eV (25%). No higher charge has one, so those are the least sure. ", "conventions": "A shift is positive where the binding energy is higher, and counts from a layer's mean line in the clean stack: Al 2p from that of the amorphous Al₂O₃ and O 1s from that of the β-Ga₂O₃. A mean line is that of the layer's regular inner atoms, with their mean initial state and the mean screening of up to three of them. A shift's initial-state part is that of the core's Kohn–Sham level in the ground state, and its final-state part is the rest, which comes from how the hole is screened. Each binding energy is calculated as a difference from the same line in a gas, and put on an absolute scale by the measured Al 2p at 79.33 eV in Al(C₅H₇O₂)₃ (as given in Schaaf, Lawrence Berkeley Laboratory preprint LBL-4176, 1975, on an old scale that is probably about 0.2 eV low) and O 1s at 539.9 eV in H₂O (as given in Huang, J. Chem. Theory Comput., 20, 7990, 2024). A shift uses no measured value. The valence edge of β-Ga₂O₃ is its bulk's, at the layer's middle in the clean stack, in each functional's own bands, and a crystal's includes spin–orbit coupling. Its distance from this cell's last filled level is our DFT code's, with r²SCAN's for PBEsol. A measurement from the Fermi level is higher by that level's height over the edge. An IAO charge is an atom's charge in our DFT code's intrinsic atomic orbitals, in HSE06, without the hole. Atoms keep their numbers in the clean stack. A depth counts from the plane that divides two layers, which an interface's own atoms can lie on either side of. Interface 1 is β-Ga₂O₃(-201) under amorphous Al₂O₃. Interface 2 is β-Ga₂O₃(-201) over amorphous Al₂O₃. Added atoms follow the last. A change is an atom's binding energy with the defect, less its own in the clean stack. Places in Å count from the defect's centre, with z across the layers. A size check is what a cell of twice the area, relaxed again, would add to a line's initial-state part, going by the potential at that atom in our DFT code's HSE06. The values don't include it.", "mean_lines_of_the_clean_stack": [{"line": "O 1s", "layer": "β-Ga₂O₃", "inner_atoms": 60, "of_which_a_hole_counts_in_the_mean": 3, "shift_eV": "the zero", "O 1s binding energy from the valence edge of β-Ga₂O₃, eV": {"HSE06": 527.69, "r²SCAN": 528.56, "PBEsol": 528.88}, "standard_deviation_of_their_initial_state_shifts_in_PBEsol_eV": 0.21, "slope_of_the_layer's_initial_state_shifts_along_z_in_PBEsol_eV_per_nm": -0.03, "part of the line that is screening by the other layers, in the continuum model, eV": 0.02}, {"line": "Al 2p", "layer": "amorphous Al₂O₃", "inner_atoms": 19, "of_which_a_hole_counts_in_the_mean": 3, "shift_eV": "the zero", "Al 2p binding energy from the valence edge of β-Ga₂O₃, eV": {"HSE06": 71.38, "r²SCAN": 72.24, "PBEsol": 72.47}, "standard_deviation_of_their_initial_state_shifts_in_PBEsol_eV": 0.25, "slope_of_the_layer's_initial_state_shifts_along_z_in_PBEsol_eV_per_nm": -0.06, "part of the line that is screening by the other layers, in the continuum model, eV": -0.04}, {"line": "O 1s", "layer": "amorphous Al₂O₃", "inner_atoms": 42, "of_which_a_hole_counts_in_the_mean": 3, "shift_eV": {"HSE06": 0.06, "r²SCAN": 0.11, "PBEsol": 0.1}, "O 1s binding energy from the valence edge of β-Ga₂O₃, eV": {"HSE06": 527.76, "r²SCAN": 528.67, "PBEsol": 528.99}, "standard_deviation_of_their_initial_state_shifts_in_PBEsol_eV": 0.45, "slope_of_the_layer's_initial_state_shifts_along_z_in_PBEsol_eV_per_nm": -0.06, "part of the line that is screening by the other layers, in the continuum model, eV": -0.04}], "the_same_atoms_in_the_clean_stack": [{"atom": "Al151", "place": "2.6 Å into the amorphous Al₂O₃ from interface 2", "bonds_angstrom": {"O229": 1.826, "O208": 1.832, "O218": 1.835, "O257": 1.849, "O259": 1.892}, "iao_charge": 1.33, "Al 2p shift, eV": {"HSE06": -0.33, "r²SCAN": -0.32, "PBEsol": -0.32}, "parts_of_PBEsol's_shift_eV": {"initial_state": -0.25, "final_state": -0.07}}, {"atom": "O252", "place": "1.0 Å into the amorphous Al₂O₃ from interface 2", "bonds_angstrom": {"Al159": 1.758, "Al172": 1.785}, "bond_angles_degrees": [126], "iao_charge": -0.9, "O 1s shift, eV": {"HSE06": -0.2, "r²SCAN": -0.17, "PBEsol": -0.2}, "parts_of_PBEsol's_shift_eV": {"initial_state": -0.72, "final_state": 0.52}}, {"atom": "O208", "place": "1.9 Å into the amorphous Al₂O₃ from interface 2", "bonds_angstrom": {"Al172": 1.797, "Al151": 1.832, "Al185": 1.884}, "bond_angles_degrees": [93, 119, 134], "iao_charge": -0.9, "O 1s shift, eV": {"HSE06": 0.02, "r²SCAN": 0.06, "PBEsol": 0.04}, "parts_of_PBEsol's_shift_eV": {"initial_state": -0.85, "final_state": 0.89}}, {"atom": "O267", "place": "0.9 Å into the amorphous Al₂O₃ from interface 2", "bonds_angstrom": {"Al187": 1.783, "Al192": 1.851, "Ga2": 2.079}, "bond_angles_degrees": [104, 115, 124], "iao_charge": -0.85, "O 1s shift, eV": {"HSE06": -0.2, "r²SCAN": -0.17, "PBEsol": -0.17}, "parts_of_PBEsol's_shift_eV": {"initial_state": -0.66, "final_state": 0.49}}], "with_the_defect": [{"charge": "+2", "net_spin_moment_mu_B": 0, "Fermi levels at which our DFT code's HSE06 has it lowest of the charges that stayed at the defect, in eV over the valence edge of β-Ga₂O₃ where that layer comes nearest, in a gap of 4.19 eV": [0.0, 4.19], "place": "1.0 Å into the amorphous Al₂O₃ from interface 2", "new_bonds_angstrom": {"O139–Al185": 1.95, "Al185–O252": 1.89}, "broken_bonds_angstrom": {"Ga2–O267": 2.74, "Ga13–O127": 2.43, "O135–Al185": 2.97}, "atoms_with_a_hole": [{"atom": "Al151", "which": "2.2 Å from the defect's centre", "place": "2.9 Å into the amorphous Al₂O₃ from interface 2", "bonds_angstrom": {"O208": 1.726, "O259": 1.76, "O257": 1.766, "O218": 1.785}, "iao_charge": 1.38, "Al 2p shift, eV": {"HSE06": 0.78, "r²SCAN": 0.75, "PBEsol": 0.72}, "parts_of_PBEsol's_shift_eV": {"initial_state": 0.69, "final_state": 0.03}, "change_eV": {"HSE06": 1.11, "r²SCAN": 1.07, "PBEsol": 1.04}, "parts_of_PBEsol's_change_eV": {"initial_state": 0.94, "final_state": 0.1}, "size_check_eV": 0.0}, {"atom": "O252", "which": "4.4 Å from the defect's centre", "place": "1.0 Å into the amorphous Al₂O₃ from interface 2", "bonds_angstrom": {"Al159": 1.75, "Al172": 1.805, "Al185": 1.893}, "bond_angles_degrees": [94, 112, 141], "iao_charge": -0.91, "O 1s shift, eV": {"HSE06": 1.26, "r²SCAN": 1.27, "PBEsol": 1.15}, "parts_of_PBEsol's_shift_eV": {"initial_state": 0.26, "final_state": 0.89}, "change_eV": {"HSE06": 1.47, "r²SCAN": 1.43, "PBEsol": 1.35}, "parts_of_PBEsol's_change_eV": {"initial_state": 0.98, "final_state": 0.37}, "size_check_eV": 0.05}, {"atom": "O208", "which": "2.4 Å from the defect's centre", "place": "2.0 Å into the amorphous Al₂O₃ from interface 2", "bonds_angstrom": {"Al151": 1.726, "Al172": 1.849, "Al185": 1.866}, "bond_angles_degrees": [93, 125, 140], "iao_charge": -0.89, "O 1s shift, eV": {"HSE06": 1.45, "r²SCAN": 1.46, "PBEsol": 1.36}, "parts_of_PBEsol's_shift_eV": {"initial_state": 0.37, "final_state": 0.99}, "change_eV": {"HSE06": 1.43, "r²SCAN": 1.4, "PBEsol": 1.32}, "parts_of_PBEsol's_change_eV": {"initial_state": 1.22, "final_state": 0.1}, "size_check_eV": 0.0}, {"atom": "O267", "which": "2.1 Å from the defect's centre", "place": "0.9 Å into the amorphous Al₂O₃ from interface 2", "bonds_angstrom": {"Al192": 1.761, "Al187": 1.764, "Ga3": 2.271}, "bond_angles_degrees": [116, 117, 127], "iao_charge": -0.88, "O 1s shift, eV": {"HSE06": 0.61, "r²SCAN": 0.62, "PBEsol": 0.54}, "parts_of_PBEsol's_shift_eV": {"initial_state": 0.02, "final_state": 0.52}, "change_eV": {"HSE06": 0.81, "r²SCAN": 0.8, "PBEsol": 0.71}, "parts_of_PBEsol's_change_eV": {"initial_state": 0.67, "final_state": 0.04}, "size_check_eV": -0.01}], "near_atoms_angstrom": {"O267": [0.62, -2.0, 0.09], "Al151": [0.42, 0.92, -1.93], "Al192": [-0.91, -1.76, 0.92], "O208": [1.84, 1.18, -0.99], "O257": [0.07, -0.74, -2.42], "O122": [-1.29, -0.55, 2.17], "Al185": [2.44, 1.05, 0.77], "O218": [-0.95, 2.04, -1.64], "O127": [1.17, 1.6, 2.01], "Al187": [0.86, -2.15, -1.65], "O236": [-2.22, -1.89, -0.3], "O135": [1.45, -1.15, 2.5], "O254": [3.13, -0.65, 0.37], "O238": [-3.26, 1.02, -0.27], "O142": [-1.85, 2.37, 1.78], "Ga13": [-0.97, 1.3, 3.13], "Ga3": [2.48, -2.21, 1.38], "O252": [3.9, 1.99, 0.01]}, "PBEsol's initial-state changes of the near atoms' lines, with no hole, eV": {"O267 1s": 0.67, "Al151 2p": 0.94, "Al192 2p": 0.71, "O208 1s": 1.22, "O257 1s": 1.13, "O122 1s": 0.78, "Al185 2p": 0.76, "O218 1s": 1.12, "O127 1s": 0.43, "Al187 2p": 0.66, "O236 1s": 0.82, "O135 1s": -0.03, "O254 1s": 0.55, "O238 1s": 0.82, "O142 1s": 0.72, "Ga13 2p": 0.81, "Ga3 2p": 0.52}}, {"charge": "0", "net_spin_moment_mu_B": 0, "Fermi levels at which our DFT code's HSE06 has it lowest of the charges that stayed at the defect, in eV over the valence edge of β-Ga₂O₃ where that layer comes nearest, in a gap of 4.19 eV": "none", "place": "1.0 Å into the amorphous Al₂O₃ from interface 2", "new_bonds_angstrom": {"Al185–Al192": 2.69}, "broken_bonds_angstrom": {"O138–Al192": 2.7}, "atoms_with_a_hole": [{"atom": "Al151", "which": "1.9 Å from the defect's centre", "place": "2.6 Å into the amorphous Al₂O₃ from interface 2", "bonds_angstrom": {"O208": 1.803, "O218": 1.824, "O257": 1.832, "O259": 1.867}, "iao_charge": 1.15, "Al 2p shift, eV": {"HSE06": -0.45, "r²SCAN": -0.49, "PBEsol": -0.42}, "parts_of_PBEsol's_shift_eV": {"initial_state": 0.09, "final_state": -0.51}, "change_eV": {"HSE06": -0.12, "r²SCAN": -0.16, "PBEsol": -0.1}, "parts_of_PBEsol's_change_eV": {"initial_state": 0.34, "final_state": -0.44}, "size_check_eV": 0.0}, {"atom": "O252", "which": "4.8 Å from the defect's centre", "place": "1.0 Å into the amorphous Al₂O₃ from interface 2", "bonds_angstrom": {"Al159": 1.757, "Al172": 1.778}, "bond_angles_degrees": [127], "iao_charge": -0.9, "O 1s shift, eV": {"HSE06": -0.16, "r²SCAN": -0.12, "PBEsol": -0.16}, "parts_of_PBEsol's_shift_eV": {"initial_state": -0.68, "final_state": 0.52}, "change_eV": {"HSE06": 0.04, "r²SCAN": 0.04, "PBEsol": 0.04}, "parts_of_PBEsol's_change_eV": {"initial_state": 0.03, "final_state": 0.01}, "size_check_eV": 0.0}, {"atom": "O208", "which": "2.5 Å from the defect's centre", "place": "1.9 Å into the amorphous Al₂O₃ from interface 2", "bonds_angstrom": {"Al151": 1.803, "Al172": 1.815, "Al185": 1.875}, "bond_angles_degrees": [92, 120, 134], "iao_charge": -0.9, "O 1s shift, eV": {"HSE06": 0.07, "r²SCAN": 0.11, "PBEsol": 0.11}, "parts_of_PBEsol's_shift_eV": {"initial_state": -0.52, "final_state": 0.63}, "change_eV": {"HSE06": 0.05, "r²SCAN": 0.06, "PBEsol": 0.07}, "parts_of_PBEsol's_change_eV": {"initial_state": 0.33, "final_state": -0.26}, "size_check_eV": 0.0}, {"atom": "O267", "which": "2.5 Å from the defect's centre", "place": "0.9 Å into the amorphous Al₂O₃ from interface 2", "bonds_angstrom": {"Al187": 1.777, "Al192": 1.833, "Ga2": 2.166}, "bond_angles_degrees": [110, 117, 121], "iao_charge": -0.87, "O 1s shift, eV": {"HSE06": -0.36, "r²SCAN": -0.32, "PBEsol": -0.3}, "parts_of_PBEsol's_shift_eV": {"initial_state": -0.61, "final_state": 0.31}, "change_eV": {"HSE06": -0.16, "r²SCAN": -0.15, "PBEsol": -0.14}, "parts_of_PBEsol's_change_eV": {"initial_state": 0.04, "final_state": -0.18}, "size_check_eV": 0.0}], "near_atoms_angstrom": {"Al192": [-0.71, -1.11, 0.51], "Al185": [1.5, 0.42, 0.71], "Al151": [0.35, 0.74, -1.66], "O267": [0.52, -2.4, 0.08], "O208": [1.9, 1.27, -0.92], "O122": [-1.33, -0.51, 2.13], "O257": [0.12, -0.92, -2.41], "O218": [-0.97, 2.0, -1.6], "O127": [0.94, 1.58, 2.11], "O135": [1.41, -1.0, 2.24], "O236": [-2.2, -1.79, -0.34], "Al187": [0.89, -2.34, -1.65], "O254": [3.0, -0.74, 0.28], "O238": [-3.22, 1.02, -0.26], "Ga13": [-0.91, 1.33, 3.06], "O142": [-1.88, 2.42, 1.79], "Al160": [-3.56, -0.66, -0.74], "O252": [4.46, 1.75, 0.01]}, "PBEsol's initial-state changes of the near atoms' lines, with no hole, eV": {"Al192 2p": 0.06, "Al185 2p": 0.14, "Al151 2p": 0.34, "O267 1s": 0.04, "O208 1s": 0.33, "O122 1s": 0.1, "O257 1s": 0.31, "O218 1s": 0.25, "O127 1s": 0.02, "O135 1s": 0.07, "O236 1s": 0.05, "Al187 2p": 0.06, "O254 1s": 0.04, "O238 1s": 0.09, "Ga13 2p": -0.03, "O142 1s": 0.01, "Al160 2p": -0.04}}], "agreement_of_the_functionals_on_the_changes": {"margin": 0.1, "all methods": {"on_each_atom's_sign": {"agree": 5, "disagree": 0, "too_close_to_tell": 3}, "on_each_pair's_order": {"agree": 25, "disagree": 0, "too_close_to_tell": 3}}, "r²SCAN against HSE06": {"on_each_atom's_sign": {"agree": 6, "disagree": 0, "too_close_to_tell": 2}, "on_each_pair's_order": {"agree": 25, "disagree": 0, "too_close_to_tell": 3}, "mean_difference": -0.0175, "mean_absolute_difference_as_percent_of_the_mean_size": 3.5, "mean_absolute_difference_in_changes_between_atoms_as_percent_of_their_mean_size": 3.2}, "PBEsol against HSE06": {"on_each_atom's_sign": {"agree": 5, "disagree": 0, "too_close_to_tell": 3}, "on_each_pair's_order": {"agree": 25, "disagree": 0, "too_close_to_tell": 3}, "mean_difference": -0.0425, "mean_absolute_difference_as_percent_of_the_mean_size": 8.9, "mean_absolute_difference_in_changes_between_atoms_as_percent_of_their_mean_size": 8.9}}, "median minutes for one hole on 32 CPUs, with each functional starting from the last one's orbitals": {"PBEsol": 4.3, "r²SCAN": 5.6, "HSE06": 38.6}, "run_times": ["single points of the ground state in VASP, in PBEsol, then r²SCAN, then HSE06, 3 runs (269 to 270 atoms): 4,348 to 5,207 s each on 32 vCPUs (AMD EPYC).", "single points with a core hole in VASP, in PBEsol, then r²SCAN, then HSE06, 21 runs (269 to 270 atoms): 2,154 to 4,560 s each on 32 vCPUs (AMD EPYC, Intel Xeon)."]}